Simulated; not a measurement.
{"formula": "Zr2NiN", "space_group": "Cmcm", "property": "optical response and colour of a metal", "method": {"name": "r²SCAN", "program": "our DFT code", "known_error": "In our tests on 21 metals, its reflectance near 633 nm missed the measured one by 4 percentage points in the median, but by 19 to 28 in copper, TiN and AuAl₂, and in an earlier test by 38 in VN."}, "notes": ["The spectrum is that of independent particles, without local fields or spin–orbit coupling. The free electrons' damping isn't calculated, but taken as 0.1 eV. The transitions between bands are smeared by 0.1 eV, and their lifetimes, which would smooth peaks and dips, are left out.", "A reflectance is a flat surface's at normal incidence, and the colour is that of its mirror reflection in daylight. They and ε are means over polarisations. The film is free-standing and has that mean ε, and the sunlight is AM1.5G. The sphere is far smaller than the wavelength, and a value for a range is a mean over photon energy.", "The lowest plasmon is taken as the first energy at which ε₁ rises through zero with an ε₂ under 2, or under 5 if that zero is sharp. The strongest peak of energy loss can lie far higher. Over 8 eV ε₁ often grazes zero, so the plasmon can be many eV wide, and another zero could have counted. Its energy hasn't been tested against measurement."], "structure": {"cell": {"a": 3.349, "b": 20.087, "c": 3.42}, "sites": [["Zr", "4c", 0, 0.0832, 0.25], ["Zr", "4c", 0, 0.3037, 0.25], ["Ni", "4c", 0, 0.458, 0.25], ["N", "4c", 0, 0.1936, 0.25]], "relaxed_in": "r²SCAN", "starting_structure": "a calculated one from the Alexandria database"}, "values": {"unscreened_plasma_energy_of_free_electrons_eV": 4.5, "least_unscreened_plasma_energy_over_polarisations_eV": 2.08, "polarisation_of_plasmon_and_onset": "along a", "lowest_plasmon_eV": 15.53, "interband_onset_eV": null, "reflectance_percent": {"450 nm": 48, "550 nm": 52, "633 nm": 56, "650 nm": 56}, "permittivity_at_633_nm": {"ε1": -2.8, "ε2": 19}, "interband_ε2": {"0.5 eV": 66, "0.75 eV": 34, "1 eV": 25, "1.25 eV": 21, "1.5 eV": 21, "2 eV": 18, "3 eV": 13, "5 eV": 6.8}, "plasmonic_quality_−ε1/ε2_at_633_nm": 0.15, "colour_CIELAB": {"L*": 78, "a*": 1, "b*": 4, "C*": 4}, "sunlight_absorbed_by_an_opaque_piece_percent": 41, "daylight_through_a_10_nm_film_percent": 27, "width_of_hyperbolic_range_eV": 0.0, "absorption_of_a_small_sphere_in_water_um2_per_um3": {"400 to 700 nm": 18, "700 to 1350 nm": 5.5}, "mean_interband_ε2_from_800_to_2500_nm": 30}, "ground_state": {"method": "r²SCAN", "program": "our DFT code", "energy_above_hull_meV_per_atom": 56, "magnetic_order": "none"}, "repeats": [{"of": "a metal's optical spectrum", "report": ["Where the record gives no value, any figure that this repeat has for it isn't a value either.", "Optical spectrum by independent particles, in VASP with r²SCAN, on the structure that r²SCAN relaxed in our DFT code, without local fields or spin–orbit coupling. It takes from our DFT code what the highest bands add to ε₁. The free electrons' damping isn't calculated, but taken as 0.1 eV. VASP smears the transitions by 0.25 eV, against 0.1 in our DFT code, so more of the lowest ones' absorption can show at 0.5 eV.", "The free electrons' plasma energy is 4.53 eV (5.5 along a, 2.0 along b and 5.2 along c). The plasmon is given for light polarised along a, where the crystal conducts best. That polarisation's ε₁ first rises through zero at 3.20 eV, but with an ε₂ of 9.1 that is too damped to count as a plasmon. The lowest zero that is sharp, or has little loss, is the plasmon at 15.54 eV.", "The transitions between bands give a mean ε₂ of 67 at 0.5 eV, 28 at 1 eV, 18 at 2 eV, 12 at 3 eV and 7.0 at 5 eV. Up to 8 eV, it has a peak of 8.6 at 5.9 eV. For light polarised along a, their ε₂ is already over 1 at 0.3 eV, the lowest energy that is looked at, so no onset is given. A clear window, in which it stays under 1 just above the plasmon, is looked for only where the plasmon lies under 5 eV.", "At 633 nm (1.96 eV) the mean ε is −2.0 + 18i, so that −ε₁/ε₂ is 0.11, and a flat surface reflects 56%, as a mean over polarisations. By axis, ε is −7.3 + 18i along a, 3.4 + 24i along b and −2.3 + 14i along c. By axis it reflects 61% along a, 54% along b and 51% along c, a contrast of 10 points.", "It reflects 49% at 450 nm, 53% at 550 nm and 56% at 650 nm. In daylight that is a lightness L* of 78, with a* = 1 (red is positive and green negative) and b* = 4 (yellow is positive and blue negative), for a chroma of 4.", "An opaque piece absorbs 41% of sunlight (AM1.5G), and a free film 10 nm thick, with its ε averaged over directions, would pass 27% of daylight.", "A sphere of it in water, far smaller than the wavelength, has a cross-section for absorption, in μm² for each μm³, of 18 from 400 to 700 nm and 5.3 from 700 to 1350 nm, as means over photon energy. It has no strong, clear peak between 0.5 and 5 eV, but rises to 50 by 5 eV. The sphere's plasmon needs ε₁ near −3.5 and a small ε₂.", "From 800 to 2500 nm the transitions between bands give a mean ε₂ of 33. Within that range their ε₂ is 67 at 0.5 eV, 42 at 0.75 eV, 28 at 1 eV, 23 at 1.25 eV and 21 at 1.5 eV.", "From 0.3 eV, the lowest energy that is looked at, to 2.53 eV, ε₁ is negative for one polarisation and positive for another, and that is the widest of several such stretches. But to count as hyperbolic it has to be larger in size than ε₂ in both, and no such range is 0.05 eV wide. Within that stretch it comes nearest at 1.06 eV, where ε is −24 + 31i along a, 15 + 27i along b and −28 + 26i along c.", "These values are from the mean of the spectra on several k-meshes, whose plasma energies are 4.5, 4.5 and 4.6 eV."]}], "notes_on_the_results": {"notes": ["The free electrons' plasma energy is 4.50 eV (5.6 along a, 2.1 along b and 5.1 along c). The plasmon is given for light polarised along a, where the crystal conducts best. That polarisation's ε₁ first rises through zero at 2.87 eV, but with an ε₂ of 9.7 that is too damped to count as a plasmon. The lowest zero that is sharp, or has little loss, is the plasmon at 15.53 eV.", "Up to 8 eV, the mean ε₂ of the transitions between bands has a local peak of 8.6 at 5.9 eV. For light polarised along a, the ε₂ of the transitions between bands is already over 1 at 0.3 eV, the lowest energy that is looked at, so no onset is given. A clear window, in which it stays under 1 just above the plasmon, is looked for only where the plasmon lies under 5 eV.", "At 633 nm, by axis, ε is −8.3 + 18i along a, 0.96 + 25i along b and −1.1 + 14i along c. Depending on the polarisation, it reflects 63% along a, 56% along b and 49% along c, a contrast of 13 points by the unrounded values.", "The absorption of a small sphere of it in water has no strong, clear peak between 0.5 and 5 eV, but rises to 51 μm² per μm³ by 5 eV. The sphere's plasmon needs ε₁ near −3.5 and a small ε₂.", "From 0.3 eV, the lowest energy that is looked at, to 2.51 eV, ε₁ is negative for one polarisation and positive for another, and that is the widest of several such stretches. But to count as hyperbolic it has to be larger in size than ε₂ in both, and no such range is 0.05 eV wide. Within that stretch it comes nearest at 0.96 eV, where ε is −26 + 34i along a, 16 + 26i along b and −36 + 26i along c."]}, "run_times": {"this_property": ["Our DFT code, r²SCAN single point with independent-particle optics (8 atoms, 640 k-points, 320-point k-mesh for the optics, 116 bands, k·p interpolation between the k-points): 2.3 min on 4 vCPUs (Intel Xeon)."]}}